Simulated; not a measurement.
{"formula": "La8NiRuRh2", "space_group": "P2/m", "property": "relaxed structure and formation energy", "method": {"name": "r²SCAN", "program": "dft", "known_error": "On alloys and other crystals with few anions or none in our tests, it missed measured formation enthalpies by 0.05 eV per atom and volumes by 1.5% on average. Its competing phases and elements may have used any of our builds. Put on one zero, their energies agreed within 0.13 meV per atom in nine of ten, but about one magnetic run in fifty ended in another state."}, "notes": ["A learned potential took the relaxation's first steps, and DFT finished it. No distortion of lower symmetry was looked for, except any that an order of spins or orbitals brings, so the crystal may be unstable against one.", "The hull is built from a list of measured and predicted phases of these elements, in the same method. Most of those were relaxed by a learned potential and then loosely by DFT, which in a few left the potential's cell as it was.", "In our tests the cohesive energies of 22 transition metals missed by 0.4 eV per atom on average, and a compound carries its elements' errors in proportion.", "The states at the Fermi level are averaged over about 0.1 eV.", "A label such as La1 counts that element's sites, in the structure's order.", "Our list of phases has no other structure of this formula, so none was compared."], "values": {"formation_energy_eV_per_atom": -0.402, "energy_above_hull_meV_per_atom": 43, "cohesive_energy_eV_per_atom": 4.84, "band_gap_eV": 0.0, "states_at_fermi_level_per_eV_per_atom": 0.89, "unenhanced_sommerfeld_coefficient_mJ_per_K2_per_mol_of_atoms": 2.1, "density_g_per_cm3": 6.27, "volume_Å3_per_atom": 32.59, "magnetic_order": "none", "dimensions_of_bonding": 3, "is_polar": false, "nearest_neighbours_Å": {"La–Ru": 2.8, "La–Ni": 2.81, "La–Rh": 2.83}, "neighbours": {"La1": "2 Rh at 2.83 Å, 1 Ni at 2.96 Å and 11 La at 3.76 to 4.23 Å", "La2": "2 Rh at 2.86 Å, 1 Ru at 2.93 Å and 11 La at 3.83 to 4.23 Å", "La3": "1 Ru at 2.80 Å, 1 Ni at 2.81 Å, 1 Rh at 2.96 Å and 11 La at 3.67 to 4.24 Å", "Ni": "6 La (4 at 2.81 and 2 at 2.96 Å) [octahedron, angles 82 to 98°]", "Ru": "6 La (4 at 2.80 and 2 at 2.93 Å) [octahedron, angles 82 to 98°]", "Rh": "6 La (2 at 2.83, 2 at 2.86 and 2 at 2.96 Å) [octahedron, angles 83 to 96°]"}, "lowest_mixture_of_other_formulas": [{"formula": "La7Rh3", "space_group": "P6_3mc", "share_of_atoms": 0.556, "formation_energy_eV_per_atom": -0.572, "structure_is_from": "the Materials Project"}, {"formula": "La2Ru", "space_group": "Pnma", "share_of_atoms": 0.208, "formation_energy_eV_per_atom": -0.319, "structure_is_from": "OQMD"}, {"formula": "LaNi", "space_group": "Cmcm", "share_of_atoms": 0.167, "formation_energy_eV_per_atom": -0.264, "structure_is_from": "the Materials Project"}, {"formula": "La4Ru", "space_group": "I4_1/amd", "share_of_atoms": 0.069, "formation_energy_eV_per_atom": -0.244, "structure_is_from": "Alexandria"}], "energy_above_that_mixture_meV_per_atom": 43}, "structure": {"cell": {"a": 6.778, "b": 8.469, "c": 6.812, "beta": 90.62}, "sites": [["La", "2m", 0.2874, 0, 0.675], ["La", "2n", 0.2813, 0.5, 0.6757], ["La", "4o", 0.2115, 0.2504, 0.1706], ["Ni", "1a", 0, 0, 0], ["Ru", "1b", 0, 0.5, 0], ["Rh", "2l", 0.5, 0.2492, 0.5]], "relaxed_in": "r²SCAN", "before_relaxation": {"source": "a calculated one from the Alexandria database", "space_group": "P2/m", "cell": {"a": 6.745, "b": 8.486, "c": 6.823, "beta": 90.13}, "sites": [["La", "2m", 0.2735, 0, 0.6719], ["La", "2n", 0.2683, 0.5, 0.6705], ["La", "4o", 0.225, 0.2518, 0.1669], ["Ni", "1a", 0, 0, 0], ["Ru", "1b", 0, 0.5, 0], ["Rh", "2l", 0.5, 0.2482, 0.5]]}}, "notes_on_the_results": {"notes": ["The formation energy is relative to double hcp La, ferromagnetic fcc Ni, hcp Ru and fcc Rh.", "No lower state came from starting with parallel or opposed spins."]}, "run_times": {"relaxation_and_ground_state": ["The learned potential PET-OMat, first guess at the structure, which DFT may not use (12 atoms): 10 s on 4 vCPUs (Intel Xeon).", "r²SCAN single point, 3 runs (12 atoms): from 24 s (96 k-points, light settings) to 66 s (36 k-points, spin-polarised) on 4 vCPUs (AMD EPYC), summing to 1.9 min.", "r²SCAN single point, 18 runs: from 21 s to 81 s (both of those: 12 atoms, 90 k-points, spin-polarised, light settings) on 16 vCPUs (AMD EPYC), summing to 11 min.", "r²SCAN relaxation (12 atoms, 96 k-points, 6 steps): 28 s on 16 vCPUs (AMD EPYC).", "r²SCAN single point with band energies (12 atoms, 108 k-points, bands at 204 k-points): 39 s on 16 vCPUs (AMD EPYC).", "Together these used 3.4 vCPU-hours."]}}